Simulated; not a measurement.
{"formula": "Ca6In2NF", "space_group": "Fm-3m", "property": "magnetic ground state among collinear orders", "method": {"name": "r²SCAN", "program": "dft", "known_error": "On metals with no moment on V to Ni or in an f shell in our tests, it told rightly whether a magnet has a net moment or is an antiferromagnet in 4 of 7, gave moments to 7 of 18 that have no magnetic order, and made weak magnets' moments several times too large. Its competing phases and elements may have used any of our builds. Put on one zero, their energies agreed within 0.13 meV per atom in nine of ten, but about one magnetic run in fifty ended in another state."}, "notes": ["The moments are spins alone, and a site's is that within a sphere whose radius is about 0.4 of its atom's shortest bond.", "The polarisation is averaged over about 0.1 eV.", "r²SCAN can give a metal moments that are too large, or that the real one lacks, and can choose the wrong order."], "caution": "Some of these results are doubtful; see the notes after them.", "values": {"magnetic_order": "ferromagnetic", "kind_of_order_is_decided_in_this_method": false, "net_moment_μB_per_formula_unit": 0.59, "magnetisation_T": 0.029, "site_moments_μB": {"In": 0.11}, "spin_polarisation_at_fermi_level_percent": 16, "list_of_orders": [{"order": "parallel spins", "energy_meV_per_magnetic_atom": 0}, {"order": "no moments", "energy_meV_per_magnetic_atom": 34}]}, "structure": {"cell": {"a": 9.885}, "sites": [["Ca", "24e", 0.2402, 0, 0], ["In", "8c", 0.25, 0.25, 0.25], ["N", "4a", 0, 0, 0], ["F", "4b", 0.5, 0.5, 0.5]], "relaxed_in": "r²SCAN", "starting_structure": "a calculated one from the Materials Project"}, "ground_state": {"method": "r²SCAN", "program": "dft", "energy_above_hull_meV_per_atom": 0}, "notes_on_the_results": {"notes": ["By their coarse meshes of k-points, the list's energies can be several meV off.", "The magnetic order is undecided, since a rougher run with opposed spins, which are slight within the atomic spheres, ended near or below parallel spins and wasn't followed up. The values are for the lowest of the other states.", "No state is clearly lower than this one, of those found from six collinear starts. The list's distances and energies, per In, are from rougher runs with fewer k-points, on the structure relaxed from parallel spins. With the full k-points, and relaxed only where that promised a gain, the best other state lies 6.6 meV per In higher. One rougher run, whose opposed spins are slight within the atomic spheres, ended 2.7 meV per In below parallel spins, and isn't counted among the other states. So parallel spins may lead by less or not at all."]}}